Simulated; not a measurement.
{"formula": "SrBe(OH)4", "space_group": "I4_1/acd", "property": "band gap under pressure", "method": {"name": "r²SCAN, from cells of slightly less and more volume with the shape and atoms relaxed, at 0 K", "program": "dft", "known_error": "In our tests of r²SCAN on nine mostly stiff crystals without moments, the gap's dE/d ln V was on average 1.0 eV from the measured one and its dE/dP 7 meV per GPa, though a soft crystal's error per GPa can be many times that."}, "notes": ["The remaining notes are on the crystal's structure and ground state.", "The gap in r²SCAN is typically 20 to 30% too narrow, by our tests."], "caution": "Some of these results are doubtful; see the notes after them.", "values": {"gap_slope_with_pressure_meV_per_GPa": 98.6, "gap_slope_with_log_volume_eV": -3.96, "least_direct_gap_slope_with_log_volume_eV": -3.96, "hydrostatic_bulk_modulus_GPa": 40.2}, "structure": {"origin_choice": 2, "cell": {"a": 9.492, "c": 17.11}, "sites": [["Sr", "8a", 0, 0.25, 0.375], ["Sr", "8b", 0, 0.25, 0.125], ["Be", "16e", 0.0353, 0, 0.25], ["O", "32g", 0.0636, 0.0031, 0.8285], ["O", "32g", 0.1053, 0.1227, 0.0053], ["H", "32g", 0.1005, 0.0294, 0.984], ["H", "32g", 0.1633, 0.0111, 0.8196]], "relaxed_in": "r²SCAN", "starting_structure": "a measured one from the Crystallography Open Database"}, "ground_state": {"method": "r²SCAN", "program": "dft", "energy_above_hull_meV_per_atom": 0, "band_gap_eV": 5.0, "magnetic_order": "none"}, "notes_on_the_results": {"notes": ["With 2% less and more volume (steps of 0.02 in ln V), and the shape and atoms relaxed, the pressure changes by +0.85 and −0.76 GPa, which is a bulk modulus of 40.2 GPa. Each 1% of volume changes a by 0.41% and c by 0.19%.", "The r²SCAN gap changes by +80 meV when squeezed and by −78 meV when stretched, so dE/d ln V is −3.96 eV and dE/dP is 98.6 meV per GPa.", "The gap stays direct, so the least direct gap has nearly the same slope.", "Its elastic constants didn't settle whether the structure is mechanically stable, and these results are for it with its symmetry kept."]}, "run_times": {"this_property": ["r²SCAN relaxation in a fixed cell, 7 runs (80 atoms, 75 k-points): from 22 s (2 steps) to 49 s (7 steps) on 16 vCPUs (AMD EPYC), summing to 3.5 min.", "r²SCAN single point with band energies, 3 runs (80 atoms, 16 k-points, bands at 25 k-points): 19 to 20 s each on 16 vCPUs (AMD EPYC), summing to 58 s.", "Together these used 71 vCPU-minutes."]}}